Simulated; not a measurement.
{"formula": "Co2O(PO4)", "space_group": "I4_1/amd", "property": "vacancy", "of": {"defect": "O vacancy", "charge": 0}, "method": {"name": "r²SCAN+U (U = 2.3 eV on Co) supercell, relaxed in a fixed cell", "program": "dft", "known_error": ""}, "notes": ["An element's sites are numbered in the order in which the structure lists them.", "The remaining notes are on the crystal's structure and ground state.", "A real form can lie above another if it is made at high pressure or temperature. DFT can also misrank two forms, as r²SCAN puts rutile above anatase, and hcp Co above bcc.", "r²SCAN+U can choose the wrong magnetic order, or give one to a crystal that really has none."], "caution": "The crystal's structure or ground state is in some doubt; see the notes after the results.", "structure": {"origin_choice": 2, "cell": {"a": 5.371, "c": 12.039}, "sites": [["Co", "8c", 0, 0, 0], ["P", "4b", 0, 0.25, 0.375], ["O", "4a", 0, 0.75, 0.125], ["O", "16h", 0, 0.0098, 0.3059]], "relaxed_in": "r²SCAN+U (U = 2.3 eV on Co)", "starting_structure": "a calculated one from the Materials Project"}, "values": {"formation_energy_with_its_atom_put_in_its_element_eV": null, "element_as": null, "change_of_net_moment_muB": null}, "ground_state": {"method": "r²SCAN+U", "program": "dft", "energy_above_hull_meV_per_atom": 43, "magnetic_order": "antiferromagnetic"}, "notes_on_the_results": {"notes": ["Its energy isn't settled. The crystal itself has a lower form, into which the defect lets it relax. With the atom put back, the supercell of 80 atoms relaxes to 3 meV per atom under the crystal, or 0.27 eV in all. There O has moved furthest, by 0.19 Å, and to within 0.1 Å the space group is C2. In a metal, so small a gain may come from the sampling of k-points. In a supercell of 80 atoms that repeats every 10.4 Å, the calculation gave 1.30 eV for the vacancy on O1, against O₂'s fitted energy. The vacancy is set against the supercell relaxed without it, which lies 0.27 eV under the undistorted crystal. The cell's net moment changed by 0.29 μB. A lone vacancy's energy in this crystal may be very different, so nothing here counts as a value. A learned potential (PET-OMat) gave DFT its first guess.", "The remaining notes are on the crystal's structure and ground state.", "Another structure of this formula, one from the Materials Project in space group C2/c, lies 23 meV per atom below the crystal.", "The crystal comes out as a metal with its U, which suits insulators: a U favours moments, and an order of charges or orbitals that would open a gap can be missed."]}, "run_times": {"this_property": ["The learned potential PET-OMat, relaxations of a supercell with a vacancy (79 atoms, 2 defect positions): 2.3 min on 16 vCPUs (AMD EPYC).", "r²SCAN+U relaxation in a fixed cell, 2 runs (3×3×3 k-mesh, spin-polarised): 9.0 min (79 atoms, 6 steps) and 9.3 min (80 atoms, 9 steps) on 16 vCPUs (AMD EPYC).", "r²SCAN+U single point, 4 runs (spin-polarised): from 2.2 min (79 atoms, 3×3×3 k-mesh) to 21 min (80 atoms, 192 k-points) on 16 vCPUs (AMD EPYC), summing to 44 min.", "r²SCAN+U single point (16 atoms, 135 k-points, spin-polarised): 28 s on 4 vCPUs (AMD EPYC).", "Together these used 17 vCPU-hours.", "Its runs, timed or not, include those on the perfect crystal, but not any shared ones behind its element's energy."]}}